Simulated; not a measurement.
{"formula": "K3MoS3", "space_group": "C2/m", "property": "relaxed structure and formation energy", "method": {"name": "r²SCAN+rVV10", "program": "dft"}, "notes": ["A learned potential took the relaxation's first steps, and DFT finished it. No distortion of lower symmetry was looked for, except any that an order of spins or orbitals brings, so the crystal may be unstable against one.", "The hull is built from a list of measured and predicted phases of these elements, in the same method. Most of those were relaxed by a learned potential and then loosely by DFT, which in a few left the potential's cell as it was.", "In our tests the cohesive energies of 22 transition metals missed by 0.4 eV per atom on average, and a compound carries its elements' errors in proportion.", "A label such as K1 counts that element's sites, in the structure's order.", "The formation energy is relative to bcc K, bcc Mo and orthorhombic S₈.", "Our list of phases has no other structure of this formula, so none was compared.", "The gap in r²SCAN+rVV10 is typically 20 to 30% too narrow, by our tests."], "structure": {"cell": {"a": 8.814, "b": 12.497, "c": 8.068, "beta": 118.28}, "sites": [["K", "4e", 0.25, 0.25, 0], ["K", "4h", 0, 0.1635, 0.5], ["K", "4i", 0.2762, 0, 0.3144], ["Mo", "4i", 0.3902, 0, 0.8512], ["S", "4i", 0.1362, 0, 0.869], ["S", "8j", 0.0881, 0.3484, 0.2978]], "relaxed_in": "r²SCAN+rVV10", "before_relaxation": {"source": "a guess, made by putting other elements into another crystal's structure, and relaxing or resizing it with learned potentials", "space_group": "C2/m", "cell": {"a": 8.844, "b": 12.644, "c": 8.171, "beta": 118.03}, "sites": [["K", "4e", 0.25, 0.25, 0], ["K", "4h", 0, 0.1662, 0.5], ["K", "4i", 0.2782, 0, 0.3148], ["Mo", "4i", 0.3916, 0, 0.8548], ["S", "4i", 0.136, 0, 0.8685], ["S", "8j", 0.0866, 0.3502, 0.2943]]}}, "values": {"formation_energy_eV_per_atom": -1.179, "energy_above_hull_meV_per_atom": 0, "cohesive_energy_eV_per_atom": 3.75, "band_gap_eV": 1.23, "gap_is_direct": false, "least_direct_gap_eV": 1.32, "density_g_per_cm3": 2.63, "volume_Å3_per_atom": 27.95, "magnetic_order": "none", "dimensions_of_bonding": 3, "is_polar": false, "nearest_neighbours_Å": {"Mo–Mo": 2.26, "Mo–S": 2.3, "K–S": 3.06}, "neighbours": {"K1": "6 S (2 at 3.06, 2 at 3.30 and 2 at 3.55 Å)", "K2": "6 S (2 at 3.13, 2 at 3.20 and 2 at 3.33 Å)", "K3": "6 S at 3.20 to 3.39 Å [distorted KS₆ trigonal prism]", "Mo": "1 Mo at 2.26 Å and 3 S (2 at 2.30 and 1 at 2.31 Å) [MoS₃, with angles of 111°]", "S1": "1 Mo at 2.31 Å and 6 K at 3.20 to 3.33 Å", "S2": "1 Mo at 2.30 Å and 6 K at 3.06 to 3.55 Å"}, "shortest_distances_of_other_pairs_Å": {"K–K": 3.65, "K–Mo": 3.76}, "lowest_mixture_of_other_formulas": [{"formula": "K2S", "space_group": "Fm-3m", "share_of_atoms": 0.545, "formation_energy_eV_per_atom": -1.27, "structure_is_from": "the Materials Project"}, {"formula": "KMo2S4", "space_group": "P1", "share_of_atoms": 0.364, "formation_energy_eV_per_atom": -1.076, "structure_is_by_analogy": true}, {"formula": "KMo3S3", "space_group": "P6_3/m", "share_of_atoms": 0.091, "formation_energy_eV_per_atom": -0.937, "structure_is_from": "the Materials Project"}], "energy_above_that_mixture_meV_per_atom": -10}, "notes_on_the_results": {"notes": ["The relaxed crystal is itself among the listed phases, one built by analogy with a form of K₃GeS₃.", "No moments survive from a start with parallel spins.", "The band gap is indirect, from the zone-boundary point k = (0, 1, 0.5) to a point near k = (0.59, 0.02, 0.04). The least direct gap lies at the zone-boundary point k = (0, 1, 0). Here k is in the reciprocal axes of the conventional cell."], "on_the_method": {"known_error": "On compounds with a large volume per atom in our tests, it missed measured formation enthalpies by 0.06 eV per atom and volumes by 1.7% on average. Its competing phases and elements may have used any of our builds. Put on one zero, their energies agreed within 0.13 meV per atom in nine of ten, but about one magnetic run in fifty ended in another state."}}, "run_times": {"relaxation_and_ground_state": ["The learned potential PET-MAD, first guess at the structure, which DFT may not use (14 atoms): 9 s on 4 vCPUs (AMD EPYC).", "r²SCAN+rVV10 single point (14 atoms, 3×3×3 k-mesh, spin-polarised): 17 s on 4 vCPUs (AMD EPYC).", "r²SCAN+rVV10 single point (14 atoms, 96 k-points): 9 s on 16 vCPUs (AMD EPYC).", "r²SCAN+rVV10 relaxation (14 atoms, 3×3×3 k-mesh, 5 steps): 8 s on 16 vCPUs (AMD EPYC).", "r²SCAN+rVV10 single point with band energies, 3 runs (14 atoms, 3×3×3 k-mesh): from 6 s (bands at 44 k-points) to 12 s (bands at 30 k-points) on 16 vCPUs (AMD EPYC), summing to 27 s.", "Together these used 13 vCPU-minutes."]}}